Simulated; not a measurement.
{"subject": "Diffusion of Pt along the Σ11 (113)[1-10] symmetric tilt boundary of Cu (fcc)", "series": ["Solutes and the host's own atoms diffusing along the Σ11 (113)[1-10] symmetric tilt boundary of Cu (fcc), in which the moving element changes", "Diffusion of Pt along grain boundaries of Cu (fcc), in which the boundary changes", "Diffusion of Pt along the Σ11 (113)[1-10] symmetric tilt boundary of metals, in which the host changes"], "method": "Plane-wave PAW r²SCAN, at a cutoff of 570 eV, with no spin–orbit coupling, zero-point energy, tunnelling or entropy. The periodic cell has 176 sites and one defect, 9.8 Å from its images. Its size is fixed, as are the atoms at its second boundary, 12.0 Å away. The perfect crystal's cell has 108 sites, and meshes that are about as dense. A learned potential proposed the defect's forms and the hops between them, some of several atoms at once, within about 4.5 Å of the boundary. An optimiser of ours then relaxed on r²SCAN's forces the forms that might be lowest, and the forms and saddles of the lowest routes, aiming at 0.03 eV/Å, on 4 k-points and with a Gaussian smearing of 0.25 eV. Those runs had no spin. It passed by those of the host's hops that the potential, corrected by the case's DFT results, put about 0.3 eV or more under their route's top. Hops in which atoms pass from site to site in a ring round the cell were left out. Each relaxed hop was traced from end to end, in steps that move no atom by more than about 1 Å, so a short one may have no points but its ends and its top. No frequencies were calculated. Each energy is a single point on 30 k-points, with a search for lower electronic states, extrapolated from a smearing of 0.15 eV. There the program solves a few k-points and interpolates to the rest, and the search's trials take a coarser mesh. The other methods are such single points on r²SCAN's deciding structures, on 30 k-points, scaled to their own volume of Cu: PBEsol (360 eV, lengths × 0.9964) and RPBE (360 eV, lengths × 1.0269). Lengths, charges and moments are r²SCAN's. A route is a chain of hops that carries Pt on without end, at least partly along the named direction, and its migration barrier is its highest point over that defect's lowest form. A guest and its vacancy or extra atom travel together, within about half the cell's width, so routes on which they part are left out. Each activation energy counts from the lowest state in its own cell, so where the boundary binds the mover it can have a higher one than the crystal and still carry more. An activation energy adds the cost of forming that defect from the lowest state of Pt in the same cell, with the host's atoms taken from or given to the perfect crystal.", "known_errors": "In random cases without a gap, a second search, twice as hard and on another potential, changed the easiest direction's value by 0.03 eV on average (2% of the mean value), and by over 0.1 eV in 4 of 32, and the other direction's by 0.02 eV on average (1% of the mean value), and by over 0.1 eV in 3 of 32. In tests, mostly of metals' grain boundaries, a new search in a cell of about twice the area changed the easiest direction's value by 0.15 eV on average (8% of the mean value), and by over 0.1 eV in 7 of 12, and the other direction's by 0.13 eV on average (6% of the mean value), and by over 0.1 eV in 3 of 11. One ordered boundary or interface at 0 K isn't a real one, which is more disordered and has many routes.", "lab_check": "This sort missed its lab check, of activation energies in metals. Differences between guests in one metal were off by 0.41 eV, or 148% of their measured size. Differences between metals' self-diffusion were off by 0.50 eV, or 54% of their measured size. Most guests' measurements are of the triple product, which includes segregation, and were compared with the route's top over the guest in the perfect crystal. The median of three of our higher-energy boundaries stood for a polycrystal. Each was taken in its easiest direction, though a real polycrystal needs the harder ones too.", "clean_boundary": {"method": "r²SCAN", "crystal": "fcc", "sigma": 11, "disorientation_deg": 50.48, "energy_J_m2": 0.348, "excess_volume_A": 0.14, "work_of_separation_J_m2": 3.36, "roomiest_hole_radius_A": 1.92, "roomiest_hole_radius_in_the_bulk_A": 1.79, "repeat_in_coincidence_cells": 1, "found_by": "A search of 2,376 trials on interatomic potentials, ranked by the learned PET-MAD, varied the grains' slide, the boundary's number of atoms and its repeat, at the crystal's composition. r²SCAN relaxed the lowest candidates, and this is the lowest of those that ended soundly, or the simplest that ties with it."}, "in_the_perfect_crystal": [{"defect": "Pt on a site", "searched": {"PET-MAD": {"starts": 5, "forms": 1}, "r²SCAN": {"forms": 1}}, "forms": [{"form": "A", "Pt": {"neighbours_A": {"Cu": [2.57, 2.57, 2.57, 2.57, 2.57, 2.57, 2.57, 2.57, 2.57, 2.57, 2.57, 2.58]}, "next_atom_beyond_those_A": 3.58, "Voronoi_volume_A3": 12.1, "from_the_nearest_Cu_site_A": 0.0, "Bader_charge_e": -0.74}, "over_the_lowest_form_eV": {"r²SCAN": 0.0}}], "lowest_form_over_the_lowest_state_of_Pt_here_eV": {"r²SCAN": 0.0, "PBEsol": 0.0, "RPBE": 0.0}}, {"defect": "Pt in place of Cu, with one Cu vacancy", "searched": {"PET-MAD": {"starts": 20, "forms": 6, "paths": 8}, "r²SCAN": {"forms": 6, "paths": 1}}, "forms": [{"form": "A", "Pt": {"neighbours_A": {"Cu": [2.56, 2.56, 2.57, 2.57, 2.57, 2.57, 2.57, 2.57, 2.58, 2.58, 2.58, 2.58]}, "next_atom_beyond_those_A": 3.58, "Voronoi_volume_A3": 12.0, "from_the_nearest_Cu_site_A": 0.02, "Bader_charge_e": -0.75}, "emptiest_Cu_site_before_it_was_emptied": {"neighbours_A": {"Cu": [2.53, 2.53, 2.53, 2.53, 2.53, 2.53, 2.53, 2.53, 2.53, 2.53, 2.53, 2.53]}, "next_atom_beyond_those_A": 3.58, "Voronoi_volume_A3": 11.4}, "nearest_atom_to_that_site_now_A": 2.5, "Pt_to_that_A": 3.56, "over_the_lowest_form_eV": {"r²SCAN": 0.0}}, {"form": "B", "Pt": {"neighbours_A": {"Cu": [2.54, 2.54, 2.54, 2.54, 2.56, 2.57, 2.59, 2.59, 2.59, 2.59, 2.6]}, "next_atom_beyond_those_A": 3.51, "Voronoi_volume_A3": 13.0, "from_the_nearest_Cu_site_A": 0.06, "Bader_charge_e": -0.71}, "emptiest_Cu_site_before_it_was_emptied": {"neighbours_A": {"Cu": [2.53, 2.53, 2.53, 2.53, 2.53, 2.53, 2.53, 2.53, 2.53, 2.53, 2.53, 2.53]}, "next_atom_beyond_those_A": 3.58, "Voronoi_volume_A3": 11.4}, "nearest_atom_to_that_site_now_A": 2.46, "Pt_to_that_A": 2.46, "over_the_lowest_form_eV": {"r²SCAN": 0.0}}, {"form": "C", "Pt": {"neighbours_A": {"Cu": [2.57, 2.57, 2.57, 2.57, 2.58, 2.58, 2.58, 2.58, 2.58, 2.58, 2.58, 2.58]}, "next_atom_beyond_those_A": 3.58, "Voronoi_volume_A3": 12.1, "from_the_nearest_Cu_site_A": 0.01, "Bader_charge_e": -0.74}, "emptiest_Cu_site_before_it_was_emptied": {"neighbours_A": {"Cu": [2.53, 2.53, 2.53, 2.53, 2.53, 2.53, 2.53, 2.53, 2.53, 2.53, 2.53, 2.53]}, "next_atom_beyond_those_A": 3.58, "Voronoi_volume_A3": 11.4}, "nearest_atom_to_that_site_now_A": 2.48, "Pt_to_that_A": 6.68, "over_the_lowest_form_eV": {"r²SCAN": 0.02}}, {"form": "D", "Pt": {"neighbours_A": {"Cu": [2.57, 2.57, 2.57, 2.57, 2.58, 2.58, 2.58, 2.58, 2.58, 2.58, 2.58, 2.58]}, "next_atom_beyond_those_A": 3.57, "Voronoi_volume_A3": 12.1, "from_the_nearest_Cu_site_A": 0.01, "Bader_charge_e": -0.74}, "emptiest_Cu_site_before_it_was_emptied": {"neighbours_A": {"Cu": [2.53, 2.53, 2.53, 2.53, 2.53, 2.53, 2.53, 2.53, 2.53, 2.53, 2.53, 2.53]}, "next_atom_beyond_those_A": 3.58, "Voronoi_volume_A3": 11.4}, "nearest_atom_to_that_site_now_A": 2.49, "Pt_to_that_A": 5.65, "over_the_lowest_form_eV": {"r²SCAN": 0.04}}], "lowest_form_over_the_lowest_state_of_Pt_here_eV": {"r²SCAN": 1.12, "PBEsol": 1.22, "RPBE": 0.96}, "main_hops": [{"hop": 1, "between_forms": ["B", "B"], "atoms_that_move_A": [["Pt", 2.4]], "Pt_at_the_top": {"neighbours_A": {"Cu": [2.43, 2.43, 2.43, 2.43, 2.72, 2.72, 2.72, 2.72]}, "next_atom_beyond_those_A": 3.3, "Voronoi_volume_A3": 15.0, "Bader_charge_e": -0.6}, "top_over_its_two_ends_eV": {"r²SCAN": [1.19, 1.19]}, "top_over_the_lowest_form_eV": {"r²SCAN": 1.19}}], "lowest_route_in_any_direction": {"hops_in_a_repeat": 5, "repeat_A": 2.53, "highest_hop": 1, "migration_barrier_eV": {"r²SCAN": 1.19, "PBEsol": 1.21, "RPBE": 1.09}}}, {"defect": "Pt as an interstitial, or on a site beside an interstitial Cu atom", "not_calculated": "The learned potential put this defect's forms, and any routes that it found, over 1 eV above another's."}], "at_the_boundary": [{"defect": "Pt on a site", "searched": {"PET-MAD": {"starts": 21, "forms": 5}, "r²SCAN": {"forms": 2}}, "forms": [{"form": "A", "Pt": {"height_A": 0.0, "neighbours_A": {"Cu": [2.58, 2.58, 2.59, 2.59, 2.6, 2.6, 2.61, 2.61, 2.63, 2.63, 2.64, 2.64]}, "next_atom_beyond_those_A": 3.59, "Voronoi_volume_A3": 12.7, "from_the_nearest_Cu_site_A": 0.04, "Bader_charge_e": -0.72}, "over_the_lowest_form_eV": {"r²SCAN": 0.0}}], "lowest_form_over_the_lowest_state_of_Pt_here_eV": {"r²SCAN": 0.0, "PBEsol": 0.0, "RPBE": 0.0}}, {"defect": "Pt in place of Cu, with one Cu vacancy", "searched": {"PET-MAD": {"starts": 142, "forms": 110, "paths": 218}, "r²SCAN": {"forms": 17, "paths": 10, "further_tops_looked_at": 2}}, "forms": [{"form": "A", "Pt": {"height_A": 0.01, "neighbours_A": {"Cu": [2.57, 2.58, 2.59, 2.59, 2.59, 2.59, 2.6, 2.61, 2.62, 2.63, 2.64, 2.65]}, "next_atom_beyond_those_A": 3.52, "Voronoi_volume_A3": 12.7, "from_the_nearest_Cu_site_A": 0.05, "Bader_charge_e": -0.74}, "emptiest_Cu_site_before_it_was_emptied": {"height_A": 1.19, "neighbours_A": {"Cu": [2.39, 2.49, 2.51, 2.51, 2.51, 2.51, 2.53, 2.53, 2.57, 2.59, 2.59]}, "next_atom_beyond_those_A": 3.48, "Voronoi_volume_A3": 11.8}, "nearest_atom_to_that_site_now_A": 2.21, "Pt_to_that_A": 3.55, "over_the_lowest_form_eV": {"r²SCAN": 0.0}}, {"form": "B", "Pt": {"height_A": 0.04, "neighbours_A": {"Cu": [2.54, 2.56, 2.57, 2.57, 2.58, 2.6, 2.61, 2.62, 2.63, 2.64, 2.64]}, "next_atom_beyond_those_A": 3.53, "Voronoi_volume_A3": 13.4, "from_the_nearest_Cu_site_A": 0.06, "Bader_charge_e": -0.71}, "emptiest_Cu_site_before_it_was_emptied": {"height_A": 1.19, "neighbours_A": {"Cu": [2.39, 2.49, 2.51, 2.51, 2.51, 2.51, 2.53, 2.53, 2.57, 2.59, 2.59]}, "next_atom_beyond_those_A": 3.48, "Voronoi_volume_A3": 11.8}, "nearest_atom_to_that_site_now_A": 2.25, "Pt_to_that_A": 2.52, "over_the_lowest_form_eV": {"r²SCAN": 0.06}}, {"form": "C", "Pt": {"height_A": 0.92, "neighbours_A": {"Cu": [2.53, 2.57, 2.57, 2.59, 2.59, 2.61, 2.61, 2.63, 2.69, 2.69]}, "next_atom_beyond_those_A": 3.22, "Voronoi_volume_A3": 14.5, "from_the_nearest_Cu_site_A": 0.28, "Bader_charge_e": -0.64}, "emptiest_Cu_site_before_it_was_emptied": {"height_A": 1.19, "neighbours_A": {"Cu": [2.39, 2.49, 2.51, 2.51, 2.51, 2.51, 2.53, 2.53, 2.57, 2.59, 2.59]}, "next_atom_beyond_those_A": 3.48, "Voronoi_volume_A3": 11.8}, "nearest_atom_to_that_site_now_A": 2.12, "Pt_to_that_A": 2.12, "over_the_lowest_form_eV": {"r²SCAN": 0.08}}, {"form": "D", "Pt": {"height_A": 2.16, "neighbours_A": {"Cu": [2.53, 2.53, 2.55, 2.56, 2.57, 2.58, 2.59, 2.6, 2.6, 2.61, 2.62]}, "next_atom_beyond_those_A": 3.52, "Voronoi_volume_A3": 13.1, "from_the_nearest_Cu_site_A": 0.07, "Bader_charge_e": -0.72}, "emptiest_Cu_site_before_it_was_emptied": {"height_A": 1.19, "neighbours_A": {"Cu": [2.39, 2.49, 2.51, 2.51, 2.51, 2.51, 2.53, 2.53, 2.57, 2.59, 2.59]}, "next_atom_beyond_those_A": 3.48, "Voronoi_volume_A3": 11.8}, "nearest_atom_to_that_site_now_A": 2.22, "Pt_to_that_A": 2.44, "over_the_lowest_form_eV": {"r²SCAN": 0.12}}, {"form": "E", "Pt": {"height_A": 1.17, "neighbours_A": {"Cu": [2.45, 2.51, 2.52, 2.55, 2.59, 2.59, 2.6, 2.6, 2.64, 2.67]}, "next_atom_beyond_those_A": 3.23, "Voronoi_volume_A3": 13.6, "from_the_nearest_Cu_site_A": 0.13, "Bader_charge_e": -0.69}, "emptiest_Cu_site_before_it_was_emptied": {"height_A": 1.19, "neighbours_A": {"Cu": [2.39, 2.49, 2.51, 2.51, 2.51, 2.51, 2.53, 2.53, 2.57, 2.59, 2.59]}, "next_atom_beyond_those_A": 3.48, "Voronoi_volume_A3": 11.8}, "nearest_atom_to_that_site_now_A": 2.19, "Pt_to_that_A": 2.4, "over_the_lowest_form_eV": {"r²SCAN": 0.18}}, {"form": "F", "Pt": {"height_A": 1.19, "neighbours_A": {"Cu": [2.47, 2.52, 2.52, 2.53, 2.55, 2.58, 2.59, 2.63, 2.64, 2.7]}, "next_atom_beyond_those_A": 3.37, "Voronoi_volume_A3": 13.7, "from_the_nearest_Cu_site_A": 0.12, "Bader_charge_e": -0.68}, "emptiest_Cu_site_before_it_was_emptied": {"height_A": 2.2, "neighbours_A": {"Cu": [2.49, 2.51, 2.51, 2.53, 2.53, 2.54, 2.54, 2.54, 2.54, 2.55, 2.57, 2.57]}, "next_atom_beyond_those_A": 3.55, "Voronoi_volume_A3": 11.5}, "nearest_atom_to_that_site_now_A": 2.4, "Pt_to_that_A": 2.4, "over_the_lowest_form_eV": {"r²SCAN": 0.33}}], "lowest_form_over_the_lowest_state_of_Pt_here_eV": {"r²SCAN": 0.97, "PBEsol": 1.07, "RPBE": 0.83}, "main_hops": [{"hop": 1, "between_forms": ["E", "E"], "atoms_that_move_A": [["Pt", 2.27]], "Pt_at_the_top": {"height_A": 1.0, "neighbours_A": {"Cu": [2.44, 2.47, 2.47, 2.51, 2.51, 2.69, 2.7, 2.77, 2.78]}, "next_atom_beyond_those_A": 3.35, "Voronoi_volume_A3": 14.7, "Bader_charge_e": -0.65}, "top_over_its_two_ends_eV": {"r²SCAN": [0.34, 0.34]}, "top_over_the_lowest_form_eV": {"r²SCAN": 0.52}}, {"hop": 2, "between_forms": ["F", "D"], "atoms_that_move_A": [["Pt", 2.34]], "Pt_at_the_top": {"height_A": 1.61, "neighbours_A": {"Cu": [2.44, 2.45, 2.45, 2.46, 2.63, 2.79, 2.79, 2.86]}, "next_atom_beyond_those_A": 3.14, "Voronoi_volume_A3": 15.0, "Bader_charge_e": -0.61}, "top_over_its_two_ends_eV": {"r²SCAN": [0.75, 0.96]}, "top_over_the_lowest_form_eV": {"r²SCAN": 1.08}}], "lowest_route_along_[1-10]": {"hops_in_a_repeat": 5, "repeat_A": {"[1-10]": 2.53, "[33-2]": 0.0}, "highest_hop": 1, "migration_barrier_eV": {"r²SCAN": 0.52, "PBEsol": 0.53, "RPBE": 0.49}}, "lowest_route_along_[33-2]": {"hops_in_a_repeat": 13, "repeat_A": {"[1-10]": 1.27, "[33-2]": 4.19}, "highest_hop": 2, "migration_barrier_eV": {"r²SCAN": 1.08, "PBEsol": 1.08, "RPBE": 0.98}}}, {"defect": "Pt as an interstitial, or on a site beside an interstitial Cu atom", "not_calculated": "The learned potential put this defect's forms, and any routes that it found, over 1 eV above another's."}], "result": {"in the perfect crystal": {"carried_in_r²SCAN_by": "Pt in place of Cu, with one Cu vacancy", "activation_energy_eV": {"r²SCAN": 2.31, "PBEsol": 2.43, "RPBE": 2.05}}, "along [1-10]": {"carried_in_r²SCAN_by": "Pt in place of Cu, with one Cu vacancy", "activation_energy_eV": {"r²SCAN": 1.5, "PBEsol": 1.61, "RPBE": 1.31}}, "along [33-2]": {"carried_in_r²SCAN_by": "Pt in place of Cu, with one Cu vacancy", "activation_energy_eV": {"r²SCAN": 2.05, "PBEsol": 2.15, "RPBE": 1.81}}, "segregation_energy_eV_negative_if_bound": {"r²SCAN": -0.14, "PBEsol": -0.13, "RPBE": -0.09}, "easiest_top_over_the_lowest_state_in_the_perfect_crystal_eV": {"r²SCAN": 1.36, "PBEsol": 1.47, "RPBE": 1.23}, "easiest_direction_less_the_perfect_crystal_eV": {"r²SCAN": -0.81, "PBEsol": -0.82, "RPBE": -0.74}, "agreement": "The methods agree on the sign. In r²SCAN, PBEsol and RPBE the activation energy is lower along the boundary. They span 0.08 eV, or 10% of the largest.", "with_the_segregation_energy_counted": {"about": "That difference plus the segregation energy is the change in the activation energy of the flux of Pt, while it's dilute and in equilibrium with the perfect crystal. A strongly bound one soon fills its sites, and then gains less.", "easiest_direction_less_the_perfect_crystal_eV": {"r²SCAN": -0.95, "PBEsol": -0.95, "RPBE": -0.82}, "agreement": "The methods agree on the sign. In r²SCAN, PBEsol and RPBE that flux has a lower activation energy along the boundary. They span 0.13 eV, or 14% of the largest."}, "log10_rates": {"about": "The common logarithm of (kT/h) exp(−E/kT), per second, with that activation energy as E. The prefactor is assumed, and entropies and correlation are left out, so it may be off by a few powers of ten.", "at_100_C": {"easiest direction": {"r²SCAN": -7.4, "PBEsol": -8.9, "RPBE": -4.8, "spread": 4.1}, "perfect crystal": {"r²SCAN": -18.3, "PBEsol": -19.9, "RPBE": -14.8, "spread": 5.1}}, "at_400_C": {"easiest direction": {"r²SCAN": 1.9, "PBEsol": 1.1, "RPBE": 3.3, "spread": 2.2}, "perfect crystal": {"r²SCAN": -4.1, "PBEsol": -5.0, "RPBE": -2.2, "spread": 2.8}}}}, "structures": {"of": "Pt in place of Cu, with one Cu vacancy, at the boundary, relaxed in r²SCAN", "cell_A": [[5.0567, -8.3857, 0.0], [5.0567, 8.3857, 0.0], [0.0, 0.0, 24.0057]], "boundary_at_z_A": 12.0, "symbols": "Cu Cu Cu Cu Cu Cu Cu Cu Cu Cu Cu Cu Cu Cu Cu Cu Cu Cu Cu Cu Cu Cu Cu Cu Cu Cu Cu Cu Cu Cu Cu Cu Cu Cu Cu Cu Cu Cu Cu Cu Cu Cu Cu Cu Cu Cu Cu Cu Cu Cu Cu Cu Cu Cu Cu Cu Cu Cu Cu Cu Cu Cu Cu Cu Cu Cu Cu Cu Cu Cu Cu Cu Cu Cu Cu Cu Cu Cu Cu Cu Cu Cu Cu Cu Cu Cu Cu Cu Cu Cu Cu Cu Cu Cu Cu Cu Cu Cu Cu Cu Cu Cu Cu Cu Cu Cu Cu Cu Cu Cu Cu Cu Cu Cu Cu Cu Cu Cu Cu Cu Cu Cu Cu Cu Cu Cu Cu Cu Cu Cu Cu Cu Cu Cu Cu Cu Cu Cu Cu Cu Cu Cu Cu Cu Cu Cu Cu Cu Cu Cu Cu Cu Cu Cu Cu Cu Cu Cu Cu Cu Cu Cu Cu Cu Cu Cu Cu Cu Cu Cu Cu Cu Cu Cu Pt", "lowest_form_A": [[3.16, 2.12, 0.0], [1.9, 0.2, 1.2], [1.9, 0.2, 22.81], [5.69, 2.12, 0.0], [4.42, 0.2, 1.2], [4.42, 0.2, 22.81], [6.95, 6.31, 0.0], [5.69, 4.39, 1.2], [5.69, 4.39, 22.81], [6.95, -2.08, 0.0], [5.69, -4.0, 1.2], [5.69, -4.0, 22.81], [8.22, 2.12, 0.0], [6.95, 0.2, 1.2], [6.95, 0.2, 22.81], [9.48, 6.31, 0.0], [8.22, 4.39, 1.2], [8.22, 4.39, 22.81], [9.48, -2.08, 0.0], [8.22, -4.0, 1.2], [8.22, -4.0, 22.81], [10.75, 2.12, 0.0], [9.48, 0.2, 1.2], [9.48, 0.2, 22.81], [1.9, 2.47, 2.2], [0.64, 0.57, 3.33], [3.17, 2.85, 4.37], [1.91, 0.95, 5.47], [1.91, 3.23, 6.53], [0.66, 1.32, 7.63], [3.19, 3.6, 8.67], [1.96, 1.68, 9.78], [1.94, 4.0, 10.79], [1.94, 4.0, 13.2], [1.95, 1.69, 14.22], [3.19, 3.61, 15.33], [0.66, 1.33, 16.38], [1.91, 3.23, 17.48], [1.91, 0.95, 18.54], [3.17, 2.85, 19.63], [0.64, 0.57, 20.68], [1.9, 2.47, 21.8], [4.43, 2.47, 2.2], [3.16, 0.57, 3.32], [5.7, 2.85, 4.37], [4.44, 0.95, 5.47], [4.44, 3.23, 6.52], [3.18, 1.33, 7.63], [5.71, 3.61, 8.67], [4.44, 1.69, 9.8], [4.46, 3.99, 10.8], [3.24, 2.1, 11.98], [4.46, 3.99, 13.2], [4.45, 1.7, 14.18], [5.71, 3.61, 15.33], [3.18, 1.33, 16.38], [4.44, 3.23, 17.48], [4.44, 0.95, 18.54], [5.7, 2.85, 19.63], [3.16, 0.57, 20.68], [4.43, 2.47, 21.8], [5.69, 6.66, 2.2], [4.43, 4.76, 3.33], [6.96, 7.04, 4.38], [5.7, 5.14, 5.47], [5.7, 7.42, 6.53], [4.44, 5.52, 7.62], [6.99, 7.81, 8.69], [5.72, 5.9, 9.79], [5.77, 8.14, 10.8], [4.45, 6.26, 11.99], [5.72, 8.13, 13.2], [5.71, 5.9, 14.21], [6.99, 7.81, 15.3], [4.44, 5.52, 16.38], [5.71, 7.42, 17.47], [5.7, 5.14, 18.53], [6.96, 7.04, 19.63], [4.43, 4.76, 20.68], [5.69, 6.66, 21.8], [5.69, -1.72, 2.2], [4.43, -3.62, 3.33], [6.96, -1.34, 4.38], [5.7, -3.24, 5.48], [5.7, -0.96, 6.54], [4.44, -2.85, 7.65], [6.96, -0.58, 8.69], [5.7, -2.47, 9.8], [5.66, -0.21, 10.81], [4.46, -2.13, 12.0], [5.72, -0.21, 13.19], [5.72, -2.48, 14.2], [6.97, -0.58, 15.33], [4.44, -2.86, 16.36], [5.7, -0.96, 17.46], [5.7, -3.24, 18.53], [6.96, -1.34, 19.63], [4.43, -3.62, 20.68], [5.69, -1.72, 21.8], [6.96, 2.47, 2.2], [5.69, 0.57, 3.33], [8.22, 2.85, 4.38], [6.96, 0.95, 5.48], [6.96, 3.23, 6.53], [5.7, 1.32, 7.63], [8.23, 3.62, 8.68], [6.96, 1.71, 9.8], [6.98, 4.0, 10.8], [5.72, 2.06, 12.0], [6.98, 3.98, 13.2], [6.97, 1.71, 14.21], [8.24, 3.62, 15.33], [5.7, 1.33, 16.37], [6.97, 3.23, 17.48], [6.96, 0.95, 18.53], [8.23, 2.85, 19.63], [5.69, 0.57, 20.68], [6.96, 2.47, 21.8], [8.22, 6.66, 2.2], [6.96, 4.76, 3.33], [9.49, 7.04, 4.38], [8.23, 5.14, 5.48], [8.23, 7.43, 6.54], [6.97, 5.53, 7.64], [9.48, 7.82, 8.71], [8.24, 5.96, 9.84], [6.98, 6.23, 12.0], [8.25, 8.19, 13.02], [8.24, 5.93, 14.18], [9.49, 7.82, 15.29], [6.97, 5.53, 16.37], [8.23, 7.43, 17.46], [8.23, 5.14, 18.52], [9.49, 7.04, 19.63], [6.96, 4.76, 20.68], [8.22, 6.66, 21.8], [8.22, -1.72, 2.2], [6.96, -3.62, 3.33], [9.49, -1.34, 4.38], [8.23, -3.24, 5.47], [8.23, -0.96, 6.54], [6.97, -2.87, 7.64], [9.51, -0.59, 8.68], [8.24, -2.48, 9.79], [8.24, -0.21, 10.81], [6.98, -2.11, 12.0], [8.24, -0.21, 13.2], [8.25, -2.48, 14.2], [9.5, -0.59, 15.34], [6.97, -2.86, 16.37], [8.23, -0.96, 17.48], [8.23, -3.24, 18.53], [9.49, -1.34, 19.63], [6.96, -3.62, 20.68], [8.22, -1.72, 21.8], [9.48, 2.47, 2.2], [8.22, 0.57, 3.33], [10.75, 2.85, 4.38], [9.49, 0.95, 5.48], [9.5, 3.23, 6.54], [8.23, 1.33, 7.63], [10.77, 3.61, 8.68], [9.49, 1.7, 9.77], [9.48, 4.01, 10.8], [8.2, 2.07, 12.0], [9.49, 4.0, 13.21], [9.49, 1.7, 14.24], [10.77, 3.61, 15.33], [8.23, 1.33, 16.38], [9.5, 3.23, 17.47], [9.49, 0.95, 18.53], [10.75, 2.85, 19.63], [8.22, 0.57, 20.68], [9.48, 2.47, 21.8], [0.67, 2.05, 12.0]], "top_of_the_easiest_route_A": [[3.16, 2.12, 0.0], [1.9, 0.2, 1.2], [1.9, 0.2, 22.81], [5.69, 2.12, 0.0], [4.42, 0.2, 1.2], [4.42, 0.2, 22.81], [6.95, 6.31, 0.0], [5.69, 4.39, 1.2], [5.69, 4.39, 22.81], [6.95, -2.08, 0.0], [5.69, -4.0, 1.2], [5.69, -4.0, 22.81], [8.22, 2.12, 0.0], [6.95, 0.2, 1.2], [6.95, 0.2, 22.81], [9.48, 6.31, 0.0], [8.22, 4.39, 1.2], [8.22, 4.39, 22.81], [9.48, -2.08, 0.0], [8.22, -4.0, 1.2], [8.22, -4.0, 22.81], [10.75, 2.12, 0.0], [9.48, 0.2, 1.2], [9.48, 0.2, 22.81], [1.9, 2.48, 2.2], [0.64, 0.58, 3.33], [3.17, 2.87, 4.36], [1.91, 0.97, 5.47], [1.9, 3.26, 6.5], [0.67, 1.38, 7.64], [3.17, 3.67, 8.56], [1.94, 1.83, 9.87], [0.64, 2.04, 12.01], [1.87, 3.92, 13.14], [1.9, 1.65, 14.23], [3.18, 3.57, 15.29], [0.64, 1.29, 16.38], [1.91, 3.2, 17.46], [1.9, 0.92, 18.53], [3.17, 2.83, 19.62], [0.64, 0.56, 20.68], [1.9, 2.47, 21.8], [4.43, 2.48, 2.2], [3.16, 0.58, 3.32], [5.7, 2.87, 4.37], [4.43, 0.97, 5.47], [4.44, 3.26, 6.5], [3.17, 1.37, 7.65], [5.68, 3.65, 8.71], [4.42, 1.82, 9.87], [3.18, 1.83, 12.13], [4.5, 3.92, 13.15], [4.46, 1.65, 14.23], [5.7, 3.58, 15.31], [3.18, 1.29, 16.38], [4.43, 3.2, 17.46], [4.43, 0.92, 18.53], [5.69, 2.83, 19.63], [3.16, 0.56, 20.68], [4.42, 2.47, 21.8], [5.69, 6.67, 2.2], [4.43, 4.77, 3.32], [6.96, 7.06, 4.37], [5.71, 5.17, 5.46], [5.71, 7.46, 6.52], [4.46, 5.57, 7.59], [6.97, 7.84, 8.69], [5.69, 5.9, 9.79], [5.71, 8.19, 10.79], [4.44, 6.21, 11.95], [5.71, 8.13, 13.18], [5.7, 5.86, 14.19], [6.96, 7.76, 15.34], [4.43, 5.49, 16.36], [5.69, 7.39, 17.48], [5.69, 5.12, 18.53], [6.96, 7.02, 19.63], [4.43, 4.75, 20.68], [5.69, 6.66, 21.8], [5.69, -1.72, 2.2], [4.42, -3.61, 3.32], [6.96, -1.32, 4.37], [5.69, -3.22, 5.46], [5.69, -0.92, 6.52], [4.44, -2.84, 7.64], [6.95, -0.51, 8.64], [5.72, -2.48, 9.79], [5.7, -0.2, 10.8], [4.46, -2.15, 12.0], [5.72, -0.26, 13.18], [5.71, -2.53, 14.18], [6.98, -0.62, 15.32], [4.44, -2.9, 16.38], [5.71, -0.99, 17.48], [5.7, -3.27, 18.53], [6.96, -1.36, 19.63], [4.43, -3.64, 20.68], [5.69, -1.73, 21.8], [6.96, 2.48, 2.2], [5.69, 0.58, 3.33], [8.22, 2.87, 4.38], [6.95, 0.98, 5.48], [6.96, 3.27, 6.54], [5.68, 1.38, 7.65], [8.23, 3.64, 8.7], [6.95, 1.74, 9.8], [6.92, 3.99, 10.82], [5.72, 2.03, 12.01], [6.99, 3.95, 13.2], [6.98, 1.67, 14.2], [8.24, 3.56, 15.34], [5.71, 1.29, 16.38], [6.96, 3.2, 17.48], [6.96, 0.92, 18.53], [8.22, 2.83, 19.63], [5.69, 0.56, 20.68], [6.95, 2.47, 21.8], [8.22, 6.67, 2.2], [6.96, 4.77, 3.32], [9.48, 7.06, 4.37], [8.22, 5.17, 5.48], [8.23, 7.45, 6.54], [6.97, 5.55, 7.64], [9.49, 7.84, 8.69], [8.24, 5.9, 9.81], [8.23, 8.16, 10.81], [6.97, 6.23, 12.0], [8.24, 8.07, 13.24], [8.24, 5.84, 14.22], [9.51, 7.76, 15.34], [6.96, 5.48, 16.38], [8.23, 7.39, 17.48], [8.22, 5.12, 18.53], [9.49, 7.02, 19.63], [6.96, 4.75, 20.68], [8.22, 6.66, 21.8], [8.22, -1.72, 2.2], [6.95, -3.61, 3.32], [9.49, -1.32, 4.37], [8.23, -3.22, 5.45], [8.23, -0.92, 6.52], [6.95, -2.82, 7.59], [9.52, -0.51, 8.64], [8.23, -2.33, 9.66], [8.24, -0.18, 10.79], [6.98, -2.17, 11.95], [8.24, -0.25, 13.18], [8.24, -2.54, 14.16], [9.49, -0.62, 15.32], [6.97, -2.9, 16.36], [8.23, -0.99, 17.47], [8.22, -3.27, 18.52], [9.49, -1.36, 19.63], [6.96, -3.64, 20.68], [8.22, -1.73, 21.8], [9.48, 2.48, 2.2], [8.22, 0.58, 3.33], [10.74, 2.87, 4.37], [9.5, 0.98, 5.48], [9.49, 3.27, 6.54], [8.23, 1.38, 7.63], [10.79, 3.65, 8.7], [9.52, 1.74, 9.8], [9.55, 3.99, 10.82], [8.24, 2.07, 11.99], [9.49, 3.95, 13.2], [9.5, 1.67, 14.2], [10.77, 3.58, 15.31], [8.23, 1.29, 16.37], [9.5, 3.2, 17.48], [9.49, 0.92, 18.53], [10.76, 2.83, 19.63], [8.22, 0.56, 20.68], [9.48, 2.47, 21.8], [3.2, 4.03, 11.01]]}, "run_times": ["search for forms and paths on the learned potential PET-MAD, 13 runs (107 to 176 atoms): 1 to 2,982 s each on 8 vCPUs (AMD EPYC, AMD EPYC 9755, Intel Xeon).", "search for forms and paths on the learned potential PET-MAD, 2 runs (175 to 177 atoms): 1,265 to 6,260 s each on 16 vCPUs (AMD EPYC 9755).", "force constants on the learned potential PET-MAD, from which DFT's optimiser starts, 12 runs (175 to 176 atoms): 67 to 328 s each on 8 vCPUs (AMD EPYC 9755).", "r²SCAN relaxations of forms, paths and saddles in the DFT code, 13 runs (175 to 176 atoms): 11 to 69 s each on one H100.", "r²SCAN single point, with a search for lower electronic states, in the DFT code, 11 runs (107 to 176 atoms): 39 to 91 s each on one H100.", "PBEsol stresses of the perfect crystal, for its lattice, in the DFT code (1 atoms): 4 s on 16 vCPUs (AMD EPYC).", "PBEsol single point, with a search for lower electronic states, in the DFT code, 4 runs (175 to 176 atoms): 26 to 27 s each on one H100.", "RPBE stresses of the perfect crystal, for its lattice, in the DFT code (1 atoms): 5 s on 16 vCPUs (AMD EPYC).", "RPBE single point, with a search for lower electronic states, in the DFT code, 4 runs (175 to 176 atoms): 26 to 29 s each on one H100.", "PBEsol single point, with a search for lower electronic states, in the DFT code (176 atoms): 521 s on 16 vCPUs (AMD EPYC).", "RPBE single point, with a search for lower electronic states, in the DFT code (176 atoms): 469 s on 16 vCPUs (AMD EPYC).", "r²SCAN relaxations of forms, paths and saddles in the DFT code, 5 runs (107 to 108 atoms): 141 to 454 s each on 8 vCPUs (AMD EPYC).", "r²SCAN single point, with a search for lower electronic states, in the DFT code, 5 runs (107 to 108 atoms): 41 to 53 s each on one H200.", "PBEsol single point, with a search for lower electronic states, in the DFT code, 5 runs (107 to 108 atoms): 311 to 444 s each on 8 vCPUs (AMD EPYC).", "RPBE single point, with a search for lower electronic states, in the DFT code, 5 runs (107 to 108 atoms): 333 to 467 s each on 8 vCPUs (AMD EPYC).", "r²SCAN single point, with a search for lower electronic states, in the DFT code (108 atoms): 474 s on 16 vCPUs (AMD EPYC)."]}